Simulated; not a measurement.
{"formula": "SrMg3Ga2", "space_group": "Immm", "property": "electric field gradients and quadrupole couplings", "method": {"name": "r²SCAN", "program": "dft", "known_error": "In our tests on 74 crystals, 83 quadrupole couplings of various elements lay typically 10% from the measured ones, and within 25% four times in five, though small ones can be far off."}, "caution": "Some of these results are doubtful; see the notes after them.", "values": {"sites": null}, "structure": {"cell": {"a": 4.576, "b": 8.642, "c": 14.617}, "sites": [["Sr", "4i", 0, 0, 0.1368], ["Mg", "4g", 0, 0.3315, 0], ["Mg", "8l", 0, 0.1856, 0.3408], ["Ga", "4h", 0, 0.3539, 0.5], ["Ga", "4j", 0.5, 0, 0.3146]], "relaxed_in": "r²SCAN", "starting_structure": "a calculated one from the Alexandria database"}, "ground_state": {"method": "r²SCAN", "program": "dft", "energy_above_hull_meV_per_atom": 61, "magnetic_order": "none"}, "notes_on_the_results": {"notes": ["The gradients are for atoms at rest. Vzz is the tensor's principal value of largest size, in 10²¹ V/m², and η its asymmetry. C_Q is the size of eQVzz/h, for ⁶⁹Ga, which has spin 3/2 and Q = +171 mb (Stone, IAEA, INDC(NDS)-0833, 2021). A site's number counts its element's sites in the structure's order. None is given as a value, since a gradient at Ga didn't settle.", "The gradient at Ga1 didn't settle, since its Vzz of about +0.27 changes by 0.12 on a coarser mesh of k-points.", "At Ga2, Vzz = −5.79 along a and η = 0.40, so ⁶⁹Ga has C_Q = 23.9 MHz and its NQR line at 12.3 MHz.", "By Löwdin's projections, Ga2's p orbital along the axis of Vzz holds 1.22 electrons, and the two across it 1.12 each on average. These counts move charge from anions to cations, so they compare only between sites with like neighbours, and to about 0.03 electron. In our tests an imbalance of under 0.2 electron followed the gradient poorly.", "Vzz at other sites: Sr +4.58, Mg1 −0.63, Mg2 +1.64.", "At another element's site that isn't called unsure, a coarser mesh of k-points may change the gradient by up to a quarter, or by 0.04 × 10²¹ V/m² where it is small.", "The remaining notes are on the crystal's structure and ground state.", "Another structure of this formula, one from Alexandria in space group C2/m, lies 45 meV per atom below the crystal."]}, "run_times": {"this_property": ["r²SCAN single point with electric field gradients, 2 runs (12 atoms): 14 s (324 k-points) and 21 s (768 k-points) on 16 vCPUs (Intel Xeon).", "r²SCAN single point (12 atoms, 324 k-points): 16 s on 16 vCPUs (Intel Xeon).", "Together these used 14 vCPU-minutes."]}}